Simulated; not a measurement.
{"formula": "CaAl2Si3O10·2H2O", "space_group": "Cc", "property": "effective masses", "method": {"name": "r²SCAN without spin–orbit coupling or phonons, as the bare bands' conductivity masses, averaged over each edge's carriers at 300 K", "program": "The DFT code and BoltzTraP2 26.3.1", "known_error": "We have no test on bands as narrow as its holes', whose masses depend strongly on the functional, and whose real carriers often hop as small polarons, while in our tests the electrons' masses of 12 semiconductors were 8% off HSE06's."}, "notes": ["A carrier's mass is the harmonic mean over directions.", "The distance to the next band is the least at one k-point, among the states within 0.1 eV of the edge.", "Values are capped at 50 mₑ. A heavier mass is only rough, and the interpolation's noise can make it far too light.", "The remaining notes are on the crystal's structure and ground state.", "The gap in r²SCAN is typically 20 to 30% too narrow, by our tests."], "structure": {"cell": {"a": 6.521, "b": 18.126, "c": 9.957, "beta": 109.11}, "sites": [["Ca", "4a", -0.0035, 0.1448, -0.0006], ["Al", "4a", 0.0667, 0.3398, 0.13], ["Al", "4a", 0.3847, 0.0834, 0.2643], ["H", "4a", 0.0082, 0.1358, 0.7163], ["H", "4a", 0.1192, 0.4559, 0.4871], ["H", "4a", 0.1972, 0.4135, 0.6331], ["H", "4a", 0.2447, 0.1092, 0.7923], ["Si", "4a", 0.1942, 0.2217, 0.367], ["Si", "4a", 0.267, 0.0294, 0.5211], ["Si", "4a", 0.3539, 0.3736, 0.9303], ["O", "4a", 0.0165, 0.0562, 0.4518], ["O", "4a", 0.1213, 0.1319, 0.81], ["O", "4a", 0.1497, 0.389, 0.789], ["O", "4a", 0.1813, 0.3038, 0.3013], ["O", "4a", 0.215, 0.161, 0.2516], ["O", "4a", 0.2307, 0.4228, 0.5452], ["O", "4a", 0.2639, 0.0512, 0.091], ["O", "4a", 0.2805, 0.3633, 0.0689], ["O", "4a", 0.3787, 0.023, 0.3983], ["O", "4a", 0.4013, 0.087, 0.6416], ["O", "4a", 0.4098, 0.2265, 0.5087], ["O", "4a", 0.4818, 0.2991, 0.91]], "relaxed_in": "r²SCAN", "starting_structure": "a calculated one from the Materials Project"}, "values": {"electron_mass_mₑ": 0.53, "electron_masses_by_direction_mₑ": {"at 2° from the normal to the ab plane": 0.52, "across that direction": 0.53}, "electron_density_of_states_mass_mₑ": 0.52, "effective_density_of_conduction_states_at_300_K_per_cm3": 9.5e+18, "conduction_bottom_at": "Γ", "distance_to_the_next_conduction_band_eV": 1.57, "hole_mass_mₑ": 5.6, "hole_masses_by_direction_mₑ": {"along a": 1.9, "normal to the ab plane": "over 50", "along b": "over 50"}, "hole_density_of_states_mass_mₑ": 12, "effective_density_of_valence_states_at_300_K_per_cm3": 1e+21, "valence_top_at": "Γ", "distance_to_the_next_valence_band_eV": 0.0}, "ground_state": {"method": "r²SCAN", "program": "dft", "energy_above_hull_meV_per_atom": 21, "magnetic_order": "none"}, "notes_on_the_results": {"notes": ["Holes, whose edge lies at Γ: 1.89 mₑ along a, 220 normal to the ab plane and 330 along b, with a harmonic mean of 5.59. Their density-of-states mass, with all bands and valleys, is 12.0 mₑ. At the edge's own wavevector, the next band lies 0.02 eV lower. Among the states within 0.1 eV of the edge, that vertical distance falls to zero."]}, "run_times": {"this_property": ["r²SCAN single point with band energies, 6 runs (44 atoms, 20 k-points): from 10 s (bands at 1 k-point) to 2.8 min (bands at 320 k-points) on 16 vCPUs (AMD EPYC), summing to 8.6 min.", "BoltzTraP2, band interpolation and Boltzmann transport (44 atoms, 9 bands, 369 irreducible k-points): 4 s on 4 vCPUs (Intel Xeon).", "Together these used 2.3 vCPU-hours."]}}